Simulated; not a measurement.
{"formula": "Cu2V2O7", "space_group": "C2/c", "property": "magnetic ordering temperature, exchange couplings and magnons", "method": {"name": "r²SCAN linear response, with a classical Monte Carlo", "program": "The DFT code and UppASD 6.0.2"}, "notes": ["The spins are turned slightly, with all the electrons free to relax, and the energy is mapped on E = −Σ J e·e over pairs of unit vectors, so a positive J favours parallel spins.", "The magnons are from linear spin-wave theory without anisotropy.", "The response leaves out the U with which the crystal was relaxed.", "The Curie–Weiss temperature is much rougher than an ordering temperature, and can have the wrong sign where couplings compete.", "A coupling's neighbours are the number of such pairs that an atom of its first site has, on average.", "With the same couplings, quantum spins S would have mean-field and Curie–Weiss temperatures (S + 1)/S times as large as these classical ones.", "The remaining notes are on the crystal's structure and ground state.", "A crystal with this formula and space group has been made, but this one began from another, predicted structure, and needn't have the same arrangement of atoms.", "In our tests on ten oxides and oxychlorides of divalent Cu, the gap in r²SCAN with a U missed measured ones by 0.4 eV on average, and was from 1.0 too narrow to 0.4 too wide.", "r²SCAN+U can choose the wrong magnetic order, or give one to a crystal that really has none."], "caution": "Some of these results are doubtful; see the notes after them.", "structure": {"cell": {"a": 7.599, "b": 10.371, "c": 6.959, "beta": 105.42}, "sites": [["Cu", "8f", 0.2195, 0.0154, 0.0445], ["V", "8f", 0.2109, 0.244, 0.7035], ["O", "4e", 0, 0.7086, 0.25], ["O", "8f", 0.1354, 0.1774, 0.1232], ["O", "8f", 0.1839, 0.3499, 0.4853], ["O", "8f", 0.2084, 0.077, 0.7825]], "relaxed_in": "r²SCAN+U (U = 3 eV on Cu and 1 eV on V)", "starting_structure": "a calculated one from the Alexandria database"}, "values": {"neel_temperature_K": 65, "mean_field_temperature_K": 221, "curie_weiss_temperature_K": -227, "model_keeps_the_order": true, "magnon_bandwidth_meV": 152, "fastest_magnon_speed_km_per_s": 74, "slowest_magnon_speed_km_per_s": 3.8, "mean_spins_with_what_they_induce_μB": {"Cu": 0.82}, "chief_couplings": [{"pair": "Cu–Cu", "distance_Å": 3.24, "neighbours": 1, "spins": "opposed", "J_meV": -0.4}, {"pair": "Cu–Cu", "distance_Å": 3.49, "neighbours": 2, "spins": "opposed", "J_meV": -25.1}, {"pair": "Cu–Cu", "distance_Å": 4.94, "neighbours": 1, "spins": "opposed", "J_meV": -4.1}, {"pair": "Cu–Cu", "distance_Å": 4.94, "neighbours": 1, "spins": "parallel", "J_meV": 0.0}, {"pair": "Cu–Cu", "distance_Å": 5.57, "neighbours": 1, "spins": "opposed", "J_meV": -2.9}, {"pair": "Cu–Cu", "distance_Å": 6.7, "neighbours": 2, "spins": "parallel", "J_meV": -1.6}, {"pair": "Cu–Cu", "distance_Å": 6.96, "neighbours": 2, "spins": "parallel", "J_meV": 1.3}]}, "measured": ["Measured on Cu2V2O7 (Fdd2): Néel temperature 35 K (from the magnetisation, on a polycrystal)."], "ground_state": {"method": "r²SCAN+U", "program": "dft", "energy_above_hull_meV_per_atom": 64, "magnetic_order": "antiferromagnetic"}, "notes_on_the_results": {"notes": ["In this calculation it is an insulator.", "All of one atom's couplings add up to: Cu +57.1 meV. In such a sum each counts as positive where it favours this order. The model fades them out between 7 and 14 Å, and each sum is of the faded ones, though the chief couplings are given whole. In the model, parallel spins lie 58 meV per spin above this order, with the structure held.", "In the model this order is stable against every small turn, so no spiral, canting or other order lies lower.", "In one direction its order has next to no stiffness, since its layers or chains are hardly coupled or since couplings cancel, and a lone layer or chain of such spins never quite orders. So the Monte Carlo's figure is only an estimate: the temperature at which the order spreads across the finite sample that was simulated, or across one of its layers. Whether and where the real crystal orders would depend on its anisotropy and on quantum fluctuations, which are left out.", "The response is on a k-mesh of 84 points, with a smearing of 0.05 eV.", "On Cu, r²SCAN's magnons are probably too high, as Sr₂CuO₂Cl₂'s are by nearly half.", "The remaining notes are on the crystal's structure and ground state.", "The crystal lies 64 meV per atom above another structure of this formula, a measured one (COD 9009357) in space group C2/c too but with its atoms arranged differently."]}, "run_times": {"this_property": ["r²SCAN single point (22 atoms, 63 k-points, spin-polarised, light settings): 35 s on 16 vCPUs (AMD EPYC).", "r²SCAN single point with exchange couplings (22 atoms, 84 k-points, spin-polarised): 2.2 min on 16 vCPUs (Intel Xeon).", "UppASD, classical Heisenberg Monte Carlo temperature scan with the model's ground state and spin waves (4 spins and 344 couplings per cell, supercells of some thousands of spins): 2.3 min on 2 vCPUs (AMD EPYC).", "Together these used 49 vCPU-minutes."]}}